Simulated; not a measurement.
{"formula": "BiMnIn2S6", "space_group": "P2_1/m", "property": "electric field gradients and quadrupole couplings", "method": {"name": "r²SCAN+rVV10", "program": "dft", "known_error": "In our tests on 74 crystals, none a known magnet or with a U, 83 quadrupole couplings lay typically 10% from the measured ones, but small ones can be far off, and in four salts with nearly degenerate d orbitals Fe's Mössbauer splittings were mostly 1.6 to 3 times too large."}, "notes": ["The gradients are for atoms at rest. Vzz is the tensor's principal value of largest size. A coupling is the size of eQVzz/h, for the isotope's tabulated quadrupole moment Q (Stone, IAEA, INDC(NDS)-0833, 2021, and for Bi arXiv:2503.19488). A site's number counts its element's sites in the structure's order. The gradients are calculated with harder PAW data than usual, which can change the gradients at elements other than Bi by about a tenth.", "Spin–orbit coupling is left out, which can move the gradients at and beside Bi and In. In our tests it moved some heavy elements' by next to nothing, and Bi's in Bi₂Se₃ by over half.", "The gradients are those of the magnetic state, whose order, uneven filling of the orbitals or slight distortion can give a site a gradient or an asymmetry that the structure's symmetry forbids. Where it makes a site's atoms differ, the largest is given. An NQR line leaves out the hyperfine field of that order, which would split it.", "The remaining notes are on the crystal's structure and ground state.", "Without a U, the gap in r²SCAN+rVV10 of a compound with moments on an open d shell can be several times too narrow.", "r²SCAN+rVV10 can choose the wrong magnetic order, or give one to a crystal that really has none."], "caution": "The crystal's structure or ground state is in some doubt; see the notes after the results.", "values": {"sites": {"Bi": {"Vzz_1e21_V_per_m2": -24.6, "asymmetry": 0.45, "Vzz_axis": "at 41° to its shortest bond (to S)", "isotope": "209Bi", "quadrupole_coupling_size_MHz": 251, "highest_NQR_line_MHz": 41.1}, "Mn": {"Vzz_1e21_V_per_m2": 2.36, "asymmetry": 0.33, "isotope": "55Mn", "quadrupole_coupling_size_MHz": 18.8, "highest_NQR_line_MHz": 5.53}, "In1": {"Vzz_1e21_V_per_m2": 4.66, "asymmetry": 0.33, "isotope": "115In", "quadrupole_coupling_size_MHz": 87.0, "highest_NQR_line_MHz": 14.4}, "In2": {"Vzz_1e21_V_per_m2": 2.63, "asymmetry": 0.53, "isotope": "115In", "quadrupole_coupling_size_MHz": 49.1, "highest_NQR_line_MHz": 7.99}, "S1": {"Vzz_1e21_V_per_m2": -5.48, "asymmetry": 0.13, "isotope": "33S", "quadrupole_coupling_size_MHz": 9.19, "highest_NQR_line_MHz": 4.61}, "S2": {"Vzz_1e21_V_per_m2": -2.6, "asymmetry": 0.28, "isotope": "33S", "quadrupole_coupling_size_MHz": 4.37, "highest_NQR_line_MHz": 2.21}, "S3": {"Vzz_1e21_V_per_m2": 3.4, "asymmetry": 0.58, "isotope": "33S", "quadrupole_coupling_size_MHz": 5.7, "highest_NQR_line_MHz": 3.01}, "S4": {"Vzz_1e21_V_per_m2": 2.08, "asymmetry": 0.42, "isotope": "33S", "quadrupole_coupling_size_MHz": 3.49, "highest_NQR_line_MHz": 1.79}, "S5": {"Vzz_1e21_V_per_m2": -5.2, "asymmetry": 0.25, "isotope": "33S", "quadrupole_coupling_size_MHz": 8.72, "highest_NQR_line_MHz": 4.41}, "S6": {"Vzz_1e21_V_per_m2": 3.81, "asymmetry": 0.03, "isotope": "33S", "quadrupole_coupling_size_MHz": 6.4, "highest_NQR_line_MHz": 3.2}}}, "structure": {"cell": {"a": 11.212, "b": 3.866, "c": 12.37, "beta": 115.11}, "sites": [["Bi", "2e", 0.0992, 0.25, 0.3932], ["Mn", "2e", 0.608, 0.25, 0.8933], ["In", "2e", 0.2274, 0.25, 0.7696], ["In", "2e", 0.4603, 0.25, 0.3618], ["S", "2e", -0.0011, 0.25, 0.7709], ["S", "2e", 0.2973, 0.25, 0.1325], ["S", "2e", 0.4299, 0.25, 0.7087], ["S", "2e", 0.6534, 0.25, 0.5748], ["S", "2e", 0.6568, 0.25, 0.0903], ["S", "2e", 0.8666, 0.25, 0.4]], "relaxed_in": "r²SCAN+rVV10", "starting_structure": "a calculated one from the Open Quantum Materials Database"}, "ground_state": {"method": "r²SCAN+rVV10", "program": "dft", "energy_above_hull_meV_per_atom": 84, "magnetic_order": "antiferromagnetic"}, "notes_on_the_results": {"notes": ["By Löwdin's projections, Bi's p orbital along the axis of Vzz holds 0.78 electrons, and the two across it 0.70 each on average. These counts move charge from anions to cations, so they compare only between sites with like neighbours, and to about 0.03 electron. In our tests an imbalance of under 0.2 electron followed the gradient poorly.", "The remaining notes are on the crystal's structure and ground state.", "The crystal's relaxation moved far from the starting structure.", "The ground state's band edges weren't searched for again with spin–orbit coupling, so its gap with that may be too wide."]}, "run_times": {"this_property": ["r²SCAN+rVV10 single point with electric field gradients (40 atoms, 45 k-points, spin-polarised, 800 eV cutoff): 11 min on 16 vCPUs (AMD EPYC).", "r²SCAN+rVV10 single point (40 atoms, 45 k-points, spin-polarised): 3.2 min on 16 vCPUs (AMD EPYC).", "Together these used 3.7 vCPU-hours."]}}